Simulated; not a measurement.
{"material": "amorphous SiO₂/largely crystalline HfO₂ with an oxide layer of 75% Sn and 25% Nb", "family": "dipole layers between amorphous silica and largely crystalline hafnia", "design": {"dopant": "Sn", "codopant": "Nb", "share": 25}, "added_cations_1e14_per_cm2": {"Nb": 1.81, "Sn": 5.44}, "method": "Learned potentials made this structure. NEP89 quenched the two films, and PET-MAD relaxed them, and then, with every mass set to 25 u, melted the middle of the stack at 5000 K, held it at 3200 K for 4.5 ps, cooled it to 1400 K in 9 ps and then to 100 K, and relaxed it. r²SCAN at 500 eV (PAW, Γ point, dipole correction) then relaxed it for up to 12 steps, towards 0.12 eV/Å. Atoms tagged 0 stayed where the potentials put them, and those tagged 2 moved as one body. The undoped stacks' and crystalline oxides' values were calculated beforehand in the DFT code, with the same PAW files. A threshold shift is the vacuum step of a blank, which is the same stack with a layer of HfO₂, less this stack's.", "check_against_measurements": "This method missed its check: for six elements, differences between mean shifts were 0.32 V off, where 0.25 was allowed and predicting no change gives 0.44. That supports a large change's direction, and not its size. The other quantities are unchecked. No measured shift was compared for Nb. No measured shift was compared for Sn.", "limits": "There is no silicon channel, gate metal or fixed charge, and the layer was put at the interface by hand. The potentials have no explicit long-range electrostatics. PET-MAD's energies favour large dipoles more than r²SCAN's do, so it probably exaggerates differences between layers. The slab's free faces can set its gap. The melt's height is fixed by an assumed volume for each oxide, which the added thickness mostly repeats.", "note": "This is one small glass. Its step scatters from glass to glass by 0.6 to 1.2 V, depending on the layer, so only the mean of many is a prediction. A state's shares are as the DFT code divides it among the atoms, and another division would give other shares.", "zero_of_the_shifts": "The blank only adds HfO₂ to HfO₂, which should shift nothing, yet its vacuum step lies 0.26 ± 0.05 V from that of the stack with no layer, for an unknown cause. So the zero of these shifts is unsure by about that much, and those from the blank were mostly more negative than the measured ones. This layer's mean shift is negative from the blank and positive from the stack with no layer, so the calculation doesn't show which way it moves a threshold.", "threshold_shift_of_all_cells_V": {"mean": -0.129, "standard_error": 0.076, "cells": 112, "mean_from_the_stack_with_no_layer": 0.129}, "r2SCAN": {"vacuum_step_hafnia_less_silica_eV": -2.138, "slab_gap_eV": 2.544, "highest_filled_state_shares": {"O": 0.96, "Si": 0.01, "Hf": 0.02, "Sn": 0.01, "Nb": 0.0}, "lowest_empty_state_shares": {"O": 0.51, "Si": 0.05, "Hf": 0.01, "Sn": 0.37, "Nb": 0.05}, "threshold_shift_V": 0.139, "largest_force_left_eV_per_angstrom": 0.098, "dopants": {"Nb": {"effective_coordination_number": 4.35, "oxygen_bond_angstrom": 1.902, "share_of_its_oxygens_on_Si": 0.0, "share_of_its_oxygens_on_Hf": 0.4}, "Sn": {"effective_coordination_number": 5.04, "oxygen_bond_angstrom": 2.028, "share_of_its_oxygens_on_Si": 0.26, "share_of_its_oxygens_on_Hf": 0.52}}, "Si_O_Si_bridges": 44, "oxygens_on_one_Si": 8, "O_O_bonds": 0}, "HSE06_on_that_structure": {"vacuum_step_hafnia_less_silica_eV": -2.274, "slab_gap_eV": 3.659}, "structure_from_the_learned_potentials": {"cell_angstrom": [10.5, 10.5, 29.0], "elements": "O O O O Si O O Si O O O Si O O Si O O Si O O O O O O O O O O Si O Si O Si O O Si O Si O O O O Si O Si O O Si O O Si Si Si O O Si O O O O O Si Si O Si Si O Si Si Si O O O O O O O O O O O Hf Hf O Hf Hf O O O O O O O O O O O O O Hf O Hf O Hf O O O Hf O O O O Hf O O O O O Hf O Hf O Hf Hf Hf Hf Hf Hf Hf Hf O O O Hf Hf O O Hf O O O Hf O Hf O O O Sn O O O Sn O O Nb O O Sn O O Sn O Sn O Sn O Nb O O", "tags": "1011110101001111001100110100100110001000100101010101011100000001010010011121111122212121112221212222221212111222111122121121111121221222222211121111111111111111111111111", "positions_angstrom": [[1.21, 1.749, 9.79], [8.316, 8.392, 5.183], [6.122, 4.002, 10.608], [5.416, 5.06, 15.819], [2.635, 1.991, 13.818], [8.094, 1.821, 11.396], [6.318, 6.711, 5.005], [4.981, 2.819, 10.999], [1.421, 1.264, 5.258], [6.436, 0.322, 9.972], [6.534, 1.057, 5.684], [5.37, 5.598, 5.696], [3.984, 9.81, 9.889], [4.257, 5.335, 9.432], [1.032, 8.935, 11.89], [2.418, 1.79, 12.198], [9.181, 1.003, 5.325], [1.27, 0.757, 8.556], [6.888, 9.908, 12.343], [0.601, 10.472, 11.593], [0.269, 9.429, 5.459], [5.67, 9.144, 5.491], [10.444, 2.608, 11.853], [3.206, 7.566, 8.616], [2.613, 5.385, 7.3], [5.222, 6.573, 11.566], [7.86, 4.992, 7.861], [8.038, 2.604, 7.041], [4.953, 5.155, 10.868], [3.978, 0.631, 5.459], [2.709, 4.539, 5.915], [9.291, 6.277, 9.701], [2.739, 8.804, 9.551], [3.137, 3.019, 6.212], [5.168, 0.045, 7.757], [8.206, 8.943, 8.084], [1.466, 9.681, 9.015], [0.126, 0.5, 5.842], [1.202, 4.577, 5.323], [2.591, 0.856, 7.629], [3.761, 0.9, 14.273], [9.595, 8.329, 7.505], [6.825, 8.054, 5.766], [3.984, 4.003, 11.571], [2.78, 1.459, 6.128], [4.472, 1.963, 9.684], [8.992, 4.563, 5.521], [9.035, 3.186, 11.283], [10.44, 6.802, 5.531], [5.597, 1.732, 12.024], [10.389, 5.257, 6.004], [8.974, 7.555, 10.615], [3.793, 6.082, 8.14], [2.332, 6.066, 14.602], [9.261, 3.667, 9.715], [6.831, 0.8, 11.482], [3.939, 5.173, 5.028], [8.042, 10.459, 7.518], [7.034, 8.044, 7.395], [0.086, 0.824, 7.454], [4.993, 6.322, 7.097], [9.786, 8.22, 5.89], [7.77, 4.099, 6.511], [8.286, 8.719, 9.692], [9.235, 4.966, 8.73], [4.969, 0.448, 9.293], [6.305, 4.276, 5.853], [5.329, 0.082, 6.134], [1.039, 1.522, 11.412], [7.97, 1.132, 6.406], [10.423, 5.112, 7.638], [10.234, 8.038, 11.478], [2.441, 5.676, 17.191], [7.144, 6.964, 19.764], [5.788, 6.92, 23.941], [9.711, 6.899, 20.271], [4.67, 3.309, 20.371], [4.623, 6.88, 20.342], [7.174, 7.8, 16.989], [0.442, 1.386, 17.822], [8.55, 1.668, 22.179], [1.83, 8.665, 23.568], [4.417, 10.416, 22.468], [3.412, 2.941, 16.782], [9.664, 3.418, 22.468], [3.491, 6.804, 18.512], [5.829, 5.163, 21.985], [7.113, 3.254, 19.757], [4.92, 1.445, 18.306], [1.8, 9.342, 18.781], [8.23, 6.914, 23.994], [2.978, 10.416, 23.992], [3.301, 5.167, 22.18], [4.15, 7.529, 16.264], [0.537, 6.918, 23.94], [9.942, 3.463, 20.319], [5.788, 3.416, 23.943], [0.58, 8.664, 21.982], [2.978, 3.416, 23.995], [1.83, 5.166, 23.567], [8.229, 10.415, 23.992], [7.082, 8.665, 23.569], [1.381, 8.143, 16.09], [1.83, 1.664, 23.568], [3.278, 3.432, 14.159], [0.578, 5.167, 21.981], [2.529, 1.449, 19.578], [0.366, 8.585, 19.877], [9.837, 6.533, 14.648], [3.301, 1.667, 22.179], [8.552, 8.665, 22.178], [8.55, 5.167, 22.178], [8.471, 6.909, 18.244], [7.143, 10.273, 19.667], [4.544, 5.032, 18.534], [9.841, 8.586, 18.091], [8.229, 3.418, 23.995], [5.828, 1.658, 21.986], [0.674, 5.942, 15.994], [0.578, 1.657, 21.984], [3.526, 4.679, 15.625], [4.685, 10.378, 20.427], [7.081, 1.664, 23.57], [5.992, 8.663, 19.946], [3.483, 10.38, 18.721], [0.454, 5.217, 19.736], [0.548, 1.823, 19.762], [6.146, 5.001, 19.784], [4.415, 3.417, 22.472], [6.21, 1.519, 19.93], [2.978, 6.916, 23.993], [5.829, 8.664, 21.985], [10.196, 10.476, 20.317], [9.667, 10.417, 22.466], [7.081, 5.166, 23.57], [3.301, 8.666, 22.178], [0.538, 3.418, 23.937], [4.416, 6.918, 22.469], [5.788, 10.417, 23.941], [0.537, 10.416, 23.94], [6.083, 2.414, 15.962], [0.654, 9.822, 16.924], [8.663, 2.954, 16.617], [9.667, 6.917, 22.466], [8.649, 4.485, 12.146], [9.942, 0.223, 15.768], [1.48, 8.837, 13.418], [4.506, 1.22, 16.053], [6.955, 7.394, 14.198], [2.255, 8.302, 11.011], [5.691, 9.974, 15.945], [8.422, 5.943, 13.47], [1.726, 3.792, 19.289], [2.929, 0.092, 16.811], [7.077, 3.955, 16.272], [0.667, 4.039, 15.827], [7.893, 7.16, 11.817], [2.769, 7.996, 14.616], [1.791, 6.838, 19.644], [1.235, 1.698, 14.555], [3.508, 3.15, 18.75], [10.133, 5.765, 17.895], [6.104, 8.091, 12.5], [4.582, 8.626, 18.494], [10.399, 2.199, 15.962], [7.321, 5.177, 17.919], [5.84, 8.185, 15.737], [4.618, 8.364, 13.87], [7.76, 4.573, 14.706]]}, "structure_after_r2SCAN": {"cell_angstrom": [10.5, 10.5, 29.0], "elements": "O O O O Si O O Si O O O Si O O Si O O Si O O O O O O O O O O Si O Si O Si O O Si O Si O O O O Si O Si O O Si O O Si Si Si O O Si O O O O O Si Si O Si Si O Si Si Si O O O O O O O O O O O Hf Hf O Hf Hf O O O O O O O O O O O O O Hf O Hf O Hf O O O Hf O O O O Hf O O O O O Hf O Hf O Hf Hf Hf Hf Hf Hf Hf Hf O O O Hf Hf O O Hf O O O Hf O Hf O O O Sn O O O Sn O O Nb O O Sn O O Sn O Sn O Sn O Nb O O", "tags": "1011110101001111001100110100100110001000100101010101011100000001010010011121111122212121112221212222221212111222111122121121111121221222222211121111111111111111111111111", "positions_angstrom": [[1.181, 1.712, 9.806], [8.316, 8.392, 5.183], [6.102, 3.959, 10.614], [5.389, 4.74, 15.826], [2.664, 1.682, 13.741], [8.086, 1.754, 11.366], [6.318, 6.711, 5.005], [4.972, 2.772, 11.006], [1.421, 1.264, 5.258], [6.41, 0.247, 10.0], [6.534, 1.057, 5.684], [5.37, 5.598, 5.696], [3.964, 9.772, 9.889], [4.251, 5.332, 9.434], [1.015, 8.828, 11.896], [2.446, 1.611, 12.125], [9.181, 1.003, 5.325], [1.27, 0.757, 8.556], [6.853, 9.848, 12.379], [0.579, 10.37, 11.627], [0.269, 9.429, 5.459], [5.67, 9.144, 5.491], [10.435, 2.51, 11.859], [3.201, 7.562, 8.593], [2.613, 5.385, 7.3], [5.201, 6.484, 11.621], [7.86, 4.992, 7.861], [8.038, 2.604, 7.041], [4.923, 5.1, 10.867], [3.978, 0.631, 5.459], [2.709, 4.539, 5.915], [9.277, 6.256, 9.707], [2.716, 8.782, 9.535], [3.137, 3.019, 6.212], [5.168, 0.045, 7.757], [8.206, 8.943, 8.084], [1.459, 9.676, 9.003], [0.126, 0.5, 5.842], [1.202, 4.577, 5.323], [2.591, 0.856, 7.629], [3.762, 0.555, 14.178], [9.595, 8.329, 7.505], [6.825, 8.054, 5.766], [3.953, 3.942, 11.559], [2.78, 1.459, 6.128], [4.47, 1.917, 9.696], [8.992, 4.563, 5.521], [9.048, 3.107, 11.236], [10.44, 6.802, 5.531], [5.597, 1.694, 12.04], [10.389, 5.257, 6.004], [8.937, 7.52, 10.622], [3.793, 6.082, 8.14], [2.304, 5.723, 14.544], [9.279, 3.633, 9.687], [6.816, 0.738, 11.498], [3.939, 5.173, 5.028], [8.042, 10.459, 7.518], [7.034, 8.044, 7.395], [0.086, 0.824, 7.454], [4.993, 6.322, 7.097], [9.786, 8.22, 5.89], [7.77, 4.099, 6.511], [8.278, 8.696, 9.697], [9.235, 4.966, 8.73], [4.957, 0.403, 9.299], [6.305, 4.276, 5.853], [5.329, 0.082, 6.134], [1.02, 1.415, 11.408], [7.97, 1.132, 6.406], [10.423, 5.112, 7.638], [10.201, 7.959, 11.499], [2.41, 5.278, 17.149], [7.14, 6.494, 19.715], [5.802, 6.435, 23.863], [9.705, 6.425, 20.198], [4.665, 2.824, 20.295], [4.624, 6.425, 20.269], [7.104, 7.394, 17.019], [0.387, 0.98, 17.743], [8.565, 1.184, 22.101], [1.845, 8.181, 23.49], [4.431, 9.932, 22.39], [3.385, 2.556, 16.708], [9.679, 2.934, 22.39], [3.46, 6.374, 18.47], [5.843, 4.678, 21.907], [7.1, 2.793, 19.685], [4.902, 1.012, 18.213], [1.812, 8.864, 18.699], [8.244, 6.43, 23.916], [2.992, 9.932, 23.914], [3.316, 4.682, 22.102], [4.078, 7.158, 16.191], [0.552, 6.434, 23.862], [9.939, 2.99, 20.241], [5.802, 2.931, 23.865], [0.594, 8.18, 21.905], [2.993, 2.931, 23.918], [1.844, 4.681, 23.49], [8.244, 9.931, 23.914], [7.097, 8.18, 23.491], [1.329, 7.754, 16.038], [1.845, 1.179, 23.49], [3.343, 3.095, 14.112], [0.593, 4.682, 21.903], [2.518, 0.981, 19.476], [0.371, 8.108, 19.794], [9.732, 6.216, 14.711], [3.316, 1.183, 22.101], [8.567, 8.181, 22.101], [8.564, 4.683, 22.1], [8.444, 6.45, 18.185], [7.135, 9.822, 19.609], [4.505, 4.58, 18.492], [9.81, 8.147, 18.031], [8.243, 2.933, 23.917], [5.843, 1.174, 21.908], [0.644, 5.553, 15.937], [0.592, 1.173, 21.906], [3.517, 4.336, 15.579], [4.669, 9.906, 20.335], [7.095, 1.18, 23.492], [5.996, 8.209, 19.866], [3.479, 9.917, 18.607], [0.438, 4.746, 19.656], [0.548, 1.357, 19.692], [6.137, 4.545, 19.702], [4.43, 2.933, 22.394], [6.19, 1.063, 19.846], [2.993, 6.431, 23.915], [5.844, 8.179, 21.907], [10.212, 10.0, 20.242], [9.681, 9.932, 22.388], [7.096, 4.681, 23.492], [3.316, 8.182, 22.1], [0.552, 2.934, 23.859], [4.431, 6.434, 22.391], [5.803, 9.933, 23.863], [0.552, 9.932, 23.862], [6.042, 2.061, 15.862], [0.578, 9.409, 16.86], [8.663, 2.605, 16.356], [9.681, 6.432, 22.388], [8.682, 4.42, 12.086], [9.946, -0.164, 15.652], [1.477, 8.613, 13.416], [4.468, 0.857, 15.972], [6.913, 7.204, 14.198], [2.224, 8.241, 10.979], [5.67, 9.64, 15.981], [8.335, 5.778, 13.447], [1.726, 3.331, 19.237], [2.898, -0.31, 16.718], [7.045, 3.596, 16.125], [0.684, 3.657, 15.746], [7.853, 7.103, 11.82], [2.728, 7.668, 14.572], [1.777, 6.375, 19.609], [1.245, 1.376, 14.437], [3.498, 2.693, 18.675], [10.122, 5.326, 17.829], [6.083, 8.022, 12.517], [4.596, 8.171, 18.407], [10.415, 1.809, 15.851], [7.311, 4.723, 17.838], [5.785, 7.851, 15.764], [4.58, 8.136, 13.886], [7.596, 4.324, 14.545]]}, "run_times": ["melt and quench of 2 cells with the learned potential PET-MAD, 64 runs (169 atoms): 3,264 to 5,570 s each on 4 vCPUs (AMD EPYC, Intel Xeon).", "r²SCAN relaxation, 126 runs (169 atoms): 157 to 1,310 s each on 16 vCPUs (AMD EPYC, Intel Xeon).", "HSE06 single point, 3 runs (169 atoms): 434 to 859 s each on 16 vCPUs (AMD EPYC, Intel Xeon)."]}